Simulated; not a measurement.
{"material": "amorphous Al₀.₇Nd₀.₃O₁.₅ on monolayer WS₂", "family": "amorphous insulators on monolayer channels", "design": {"channel": "WS2", "host": "Al", "guest": "Nd", "share": 0.3, "nitrogen": 0}, "what": "one periodic stack of amorphous Al₀.₇Nd₀.₃O₁.₅ and monolayer WS₂, with two interfaces", "formula": "Al35Nd15W12H8O79S24", "method": "A stack is periodic, with one perfect trigonal prismatic sheet of 12 formula units between the two faces of a film of the insulator. The film was melted and quenched alone by the learned potential PET-MAD, with every mass set to 25 u, and four hydrogens on each face, which extra anions balance (two H₂O in an oxide). Restraints kept it within 21 Å, the anions apart, and each hydrogen on an anion near its face. That potential, with D3's dispersion, laid the sheet on the film and set the stack's height. Then r²SCAN+rVV10 relaxed its atoms for up to about eight steps at Γ, and r²SCAN at one other k-point lined up the sheet and the film's middle by the potentials at their atoms. The insulator's edges are medians over 6 cells of the glass alone, which PET-MAD quenched and r²SCAN relaxed. They are from PBE0 with 1/ε∞ of exact exchange, in one snapshot of PET-MAD's zero-point and 300 K vibrations. The sheet is cut from the 2H crystal, as r²SCAN+rVV10 relaxes that. Its edges are the free sheet's in HSE06, each moved as spin–orbit coupling moves r²SCAN's. The code is our DFT code, but for the crystal, the spin–orbit shifts and the glass's ε∞, which are VASP's.", "check_against_measurements": {"summary": "This method failed its check, against 20 barriers for holes by photoemission on MoS₂ and WS₂ of one or more layers. A change of insulator was 1.31 eV off (root mean square), where 0.5 was allowed and predicting no change gives 1.28. The values were 1.0 eV off, and the worst, one each of TiO₂ and ZnO, 2.5 eV. Three changes of channel on silica were 0.95 eV off, against 0.57. Six conduction edges by internal photoemission were from 0.4 eV too low to 1.4 eV too high. These figures are from before hydrogen was tethered to the anions in the melt. The channel's gap, which the barrier for electrons subtracts, is unchecked, as are the density, the permittivity and the bonds.", "properties": {}}, "known_limit": "Where our DFT code holds a lanthanide's 4f shell in the core, it uses pslibrary's PAW files with an added f projector. That projector was set by agreement with VASP, so a repeat in VASP isn't wholly independent.", "caveats": ["The barriers rest on the dipoles of the film's faces, which the potential and the assumed amount of hydrogen set, and the standard errors leave that out. The potential feels no long-range field, and nothing keeps a film unpolarised. So a stack's barriers are for the film's middle, between faces whose own can differ by 2 eV. An insulator that is grown on a sheet may meet it quite differently, and its screening of the sheet's gap isn't included.", "A stack has a gap if r²SCAN gives it over 0.3 eV at its one k-point. The others are averaged in, and the mean is unsound if they are the majority.", "The learned potential treated Nd as La. DFT has Nd with its 4f shell in the core, so the edges leave out any 4f levels.", "By our own rule, a cell is partly crystallised if its cations' strongest Bragg peak is over half a perfect crystal's. Glassy ones have 0.15 to 0.4 of it, and some lie between.", "The hybrid's gaps of these glasses can miss those of real films by about 2 eV either way. Silica's is 9.9 eV against a measured 8.9 (Afanas'ev and Stesmans, 2000).", "The quick quench leaves defects in some films, such as molecules of water, or silicon with under four anions."], "against_photoemission": "This very pair wasn't compared. In the check's Al₂O₃ on monolayer WS₂, the barrier for holes is 0.32 eV above one group's measured value. This design may miss by another amount.", "this_stack": {"electron_barrier_ev": 3.536, "hole_barrier_ev": 0.708, "r2scan_gap_at_one_k_point_ev": 1.188}, "mean_of_all_stacks": {"electron_barrier_ev": 2.487, "hole_barrier_ev": 1.757, "percent_with_a_gap": 100.0}, "partly_crystallised": false, "strongest_bragg_peak_of_the_cations": 0.178, "closest_pair_across_without_hydrogen": {"atoms": "S–O", "angstrom": 3.07}, "hydrogens_on_no_anion": 0, "oxygens_with_two_or_more_hydrogens": 0, "quench_ps": 14.7, "structure_from_learned_potential": {"lattice_angstrom": [[10.97, 0.0, 0.0], [-5.485, 9.5, 0.0], [0.0, 0.0, 26.018]], "sites_fractional": [["W", 0.1579, 0.6738, 0.0535], ["S", 0.8251, 0.3403, 0.9927], ["S", 0.8235, 0.3407, 0.1129], ["W", 0.3244, 0.0069, 0.0542], ["S", 0.992, 0.675, 0.9928], ["S", 0.9899, 0.6722, 0.1131], ["W", 0.1582, 0.1734, 0.0547], ["S", 0.8251, 0.8405, 0.9933], ["S", 0.8235, 0.8398, 0.1135], ["W", 0.3244, 0.5074, 0.0541], ["S", 0.9907, 0.1729, 0.9951], ["S", 0.9907, 0.1753, 0.1129], ["W", 0.4906, 0.8397, 0.0532], ["S", 0.1586, 0.5074, 0.9933], ["S", 0.1573, 0.5074, 0.1137], ["W", 0.4904, 0.3394, 0.0536], ["S", 0.1575, 0.0075, 0.9948], ["S", 0.1579, 0.0069, 0.1143], ["W", 0.6577, 0.6736, 0.0531], ["S", 0.3224, 0.3397, 0.9953], ["S", 0.3256, 0.3412, 0.1143], ["W", 0.8224, 0.0057, 0.0534], ["S", 0.4906, 0.6723, 0.9932], ["S", 0.4922, 0.6742, 0.1135], ["W", 0.6575, 0.1738, 0.0528], ["S", 0.3244, 0.841, 0.9937], ["S", 0.3246, 0.8404, 0.1142], ["W", 0.8246, 0.5067, 0.0524], ["S", 0.4893, 0.1726, 0.9934], ["S", 0.492, 0.1746, 0.1135], ["W", 0.991, 0.84, 0.0539], ["S", 0.6563, 0.5062, 0.9927], ["S", 0.6578, 0.5064, 0.1123], ["W", 0.9909, 0.342, 0.0534], ["S", 0.6575, 0.0062, 0.9929], ["S", 0.6551, 0.0074, 0.1124], ["O", 0.402, 0.6679, 0.3595], ["Nd", 0.496, 0.5983, 0.6747], ["Al", 0.8307, 0.972, 0.3645], ["O", 0.042, 0.5167, 0.6996], ["Al", 0.2413, 0.2234, 0.8642], ["O", 0.7449, 0.7054, 0.677], ["O", 0.813, 0.52, 0.3146], ["O", 0.9145, 0.7195, 0.5527], ["Al", 0.2247, 0.6144, 0.7046], ["O", 0.5085, 0.5301, 0.394], ["Al", 0.3623, 0.219, 0.4552], ["O", 0.8784, 0.8211, 0.763], ["O", 0.4206, 0.8916, 0.7955], ["O", 0.8053, 0.6003, 0.83], ["O", 0.6534, 0.9666, 0.4707], ["O", 0.6551, 0.6601, 0.3024], ["Al", 0.9096, 0.5419, 0.7981], ["O", 0.0346, 0.7863, 0.6736], ["Al", 0.9305, 0.1046, 0.6911], ["Al", 0.6031, 0.5325, 0.4495], ["Al", 0.845, 0.146, 0.2602], ["Al", 0.9308, 0.3484, 0.7293], ["Al", 0.322, 0.4548, 0.387], ["Al", 0.3445, 0.7805, 0.3833], ["O", 0.6847, 0.8289, 0.3929], ["O", 0.1579, 0.6804, 0.3751], ["O", 0.2941, 0.5937, 0.648], ["O", 0.0519, 0.0455, 0.6913], ["O", 0.3248, 0.0974, 0.3185], ["Al", 0.6853, 0.8222, 0.465], ["O", 0.1501, 0.3061, 0.8934], ["O", 0.4489, 0.0912, 0.7193], ["Al", 0.8127, 0.1239, 0.4568], ["Al", 0.1962, 0.8213, 0.6436], ["O", 0.278, 0.5421, 0.7518], ["O", 0.7684, 0.6999, 0.4522], ["Al", 0.7948, 0.5404, 0.5675], ["O", 0.2849, 0.2758, 0.4068], ["O", 0.2888, 0.948, 0.5996], ["O", 0.1964, 0.463, 0.4275], ["Nd", 0.605, 0.0066, 0.691], ["O", 0.1024, 0.6569, 0.6132], ["O", 0.8062, 0.0268, 0.2085], ["Nd", 0.2887, 0.8973, 0.2682], ["Nd", 0.1814, 0.5008, 0.833], ["O", 0.1681, 0.9318, 0.7658], ["Al", 0.7453, 0.8749, 0.7696], ["O", 0.9119, 0.1113, 0.4066], ["O", 0.7821, 0.4088, 0.5265], ["O", 0.0277, 0.2406, 0.2664], ["O", 0.6233, 0.226, 0.3319], ["O", 0.783, 0.6365, 0.2213], ["Nd", 0.0269, 0.8384, 0.844], ["Nd", 0.9196, 0.675, 0.3886], ["Al", 0.0334, 0.8985, 0.7213], ["O", 0.9315, 0.3937, 0.7942], ["Al", 0.4574, 0.1057, 0.3588], ["O", 0.7054, 0.4625, 0.4221], ["O", 0.1593, 0.5606, 0.2531], ["O", 0.9492, 0.4902, 0.4368], ["Nd", 0.2398, 0.2661, 0.7358], ["Al", 0.4801, 0.3993, 0.5554], ["O", 0.4094, 0.3624, 0.6802], ["O", 0.0747, 0.092, 0.8247], ["O", 0.6742, 0.8287, 0.8305], ["O", 0.2342, 0.1536, 0.503], ["O", 0.426, 0.3207, 0.8912], ["O", 0.2404, 0.3986, 0.3263], ["O", 0.7816, 0.0084, 0.305], ["Al", 0.5313, 0.0364, 0.4607], ["O", 0.9467, 0.912, 0.3413], ["Nd", 0.5891, 0.3109, 0.6733], ["Nd", 0.8512, 0.8609, 0.2546], ["O", 0.8259, 0.0555, 0.6361], ["O", 0.0533, 0.8229, 0.4582], ["Al", 0.684, 0.526, 0.2749], ["O", 0.2951, 0.6639, 0.5418], ["Al", 0.5002, 0.7917, 0.8067], ["Al", 0.9547, 0.5935, 0.6678], ["Nd", 0.7934, 0.8364, 0.5992], ["Al", 0.5917, 0.217, 0.2607], ["O", 0.5423, 0.6635, 0.4882], ["Al", 0.3295, 0.936, 0.7521], ["Al", 0.9117, 0.7994, 0.4946], ["O", 0.5756, 0.3627, 0.2497], ["O", 0.4165, 0.9306, 0.3433], ["Al", 0.7595, 0.6423, 0.7382], ["Nd", 0.1554, 0.3101, 0.5042], ["O", 0.5616, 0.7542, 0.5966], ["Al", 0.8067, 0.3583, 0.3206], ["O", 0.3114, 0.3551, 0.8155], ["Al", 0.567, 0.6819, 0.3557], ["O", 0.769, 0.2519, 0.699], ["Nd", 0.8376, 0.2579, 0.5841], ["O", 0.2312, 0.0537, 0.8792], ["O", 0.6393, 0.5438, 0.5772], ["O", 0.9142, 0.207, 0.5095], ["O", 0.4637, 0.2586, 0.591], ["O", 0.4583, 0.0432, 0.5193], ["Al", 0.4479, 0.096, 0.5804], ["Al", 0.7768, 0.3834, 0.4596], ["O", 0.982, 0.4019, 0.3399], ["O", 0.2825, 0.8031, 0.7003], ["Al", 0.1103, 0.4111, 0.2922], ["Nd", 0.2315, 0.8313, 0.5106], ["Al", 0.4496, 0.6483, 0.5455], ["Nd", 0.554, 0.543, 0.8437], ["O", 0.5881, 0.5388, 0.7582], ["O", 0.8558, 0.557, 0.7318], ["O", 0.8374, 0.904, 0.5098], ["O", 0.1041, 0.9659, 0.2447], ["O", 0.8105, 0.036, 0.7418], ["O", 0.0733, 0.3883, 0.5803], ["O", 0.4086, 0.6475, 0.8479], ["O", 0.5703, 0.7925, 0.7412], ["Nd", 0.1584, 0.1525, 0.3312], ["Al", 0.1884, 0.5616, 0.594], ["O", 0.0372, 0.2758, 0.7132], ["Al", 0.0793, 0.5028, 0.3971], ["O", 0.5916, 0.1221, 0.6184], ["O", 0.0768, 0.6677, 0.8235], ["O", 0.3638, 0.4648, 0.5606], ["O", 0.3861, 0.8603, 0.4439], ["O", 0.705, 0.202, 0.4457], ["O", 0.8201, 0.4772, 0.627], ["O", 0.4378, 0.1251, 0.4245], ["O", 0.4918, 0.38, 0.4873], ["O", 0.4762, 0.0542, 0.2351], ["O", 0.7802, 0.2641, 0.2595], ["H", 0.8385, 0.0625, 0.1745], ["H", 0.7822, 0.5866, 0.1908], ["H", 0.1546, 0.5409, 0.2168], ["H", 0.1348, 0.0143, 0.2121], ["H", 0.0859, 0.2654, 0.9218], ["H", 0.4521, 0.2902, 0.9217], ["H", 0.3138, 0.0615, 0.8958], ["H", 0.0015, 0.117, 0.8262]]}, "structure_after_r2scan": {"lattice_angstrom": [[10.97, 0.0, 0.0], [-5.485, 9.5, 0.0], [0.0, 0.0, 26.018]], "sites_fractional": [["W", 0.1353, 0.6868, 0.0545], ["S", 0.8008, 0.3532, 0.9942], ["S", 0.8014, 0.3537, 0.1154], ["W", 0.3013, 0.0196, 0.0554], ["S", 0.9682, 0.6871, 0.9943], ["S", 0.9687, 0.6861, 0.1148], ["W", 0.136, 0.1876, 0.0551], ["S", 0.8013, 0.8528, 0.9946], ["S", 0.801, 0.8517, 0.1151], ["W", 0.3017, 0.5197, 0.055], ["S", 0.9676, 0.1861, 0.995], ["S", 0.9693, 0.1888, 0.1143], ["W", 0.4681, 0.8533, 0.0549], ["S", 0.1355, 0.5202, 0.9941], ["S", 0.1348, 0.5202, 0.1149], ["W", 0.468, 0.3533, 0.0552], ["S", 0.1343, 0.02, 0.9953], ["S", 0.1349, 0.0205, 0.1154], ["W", 0.6344, 0.6857, 0.0549], ["S", 0.3021, 0.3536, 0.9951], ["S", 0.3021, 0.3538, 0.1159], ["W", 0.8003, 0.0191, 0.0549], ["S", 0.468, 0.6864, 0.9945], ["S", 0.4683, 0.6866, 0.1154], ["W", 0.6351, 0.1864, 0.055], ["S", 0.3018, 0.8539, 0.9945], ["S", 0.3009, 0.8525, 0.1155], ["W", 0.8009, 0.5196, 0.0547], ["S", 0.4679, 0.1856, 0.9953], ["S", 0.4685, 0.1868, 0.1156], ["W", 0.968, 0.8531, 0.0551], ["S", 0.6342, 0.5195, 0.9944], ["S", 0.6345, 0.5192, 0.1153], ["W", 0.9678, 0.3544, 0.0545], ["S", 0.6345, 0.0196, 0.9944], ["S", 0.6337, 0.0197, 0.1152], ["O", 0.4003, 0.6552, 0.3605], ["Nd", 0.5177, 0.6015, 0.6697], ["Al", 0.8246, 0.9598, 0.3659], ["O", 0.059, 0.5226, 0.7005], ["Al", 0.2522, 0.2322, 0.8609], ["O", 0.7674, 0.7224, 0.6718], ["O", 0.8147, 0.5135, 0.3166], ["O", 0.8959, 0.7094, 0.5562], ["Al", 0.2425, 0.616, 0.7029], ["O", 0.511, 0.5175, 0.3924], ["Al", 0.3635, 0.2116, 0.4577], ["O", 0.8987, 0.8292, 0.7592], ["O", 0.4454, 0.9044, 0.7912], ["O", 0.8271, 0.6123, 0.8331], ["O", 0.6546, 0.9545, 0.4695], ["O", 0.6547, 0.6553, 0.3], ["Al", 0.925, 0.549, 0.7991], ["O", 0.0513, 0.7898, 0.6722], ["Al", 0.947, 0.1112, 0.6903], ["Al", 0.6058, 0.522, 0.449], ["Al", 0.8345, 0.1308, 0.2642], ["Al", 0.9414, 0.3548, 0.7293], ["Al", 0.324, 0.4496, 0.3885], ["Al", 0.3402, 0.7691, 0.3816], ["O", 0.6825, 0.8139, 0.3933], ["O", 0.153, 0.6649, 0.3762], ["O", 0.3105, 0.5925, 0.6464], ["O", 0.0745, 0.0598, 0.6905], ["O", 0.3123, 0.0893, 0.3202], ["Al", 0.6881, 0.8108, 0.4643], ["O", 0.1558, 0.3119, 0.8903], ["O", 0.4624, 0.0945, 0.7147], ["Al", 0.8151, 0.1133, 0.4588], ["Al", 0.2089, 0.8165, 0.6421], ["O", 0.2927, 0.5388, 0.7494], ["O", 0.7741, 0.6898, 0.4518], ["Al", 0.787, 0.5302, 0.5715], ["O", 0.2853, 0.2701, 0.41], ["O", 0.2959, 0.9327, 0.595], ["O", 0.1973, 0.454, 0.4303], ["Nd", 0.6253, 0.0199, 0.6931], ["O", 0.1114, 0.6507, 0.6128], ["O", 0.7997, 0.0156, 0.2107], ["Nd", 0.2817, 0.9045, 0.269], ["Nd", 0.1958, 0.5054, 0.8286], ["O", 0.1863, 0.9361, 0.7625], ["Al", 0.7574, 0.8735, 0.7647], ["O", 0.9131, 0.1005, 0.4072], ["O", 0.7796, 0.4005, 0.5293], ["O", 0.0172, 0.2164, 0.2722], ["O", 0.6123, 0.2178, 0.3309], ["O", 0.8051, 0.6436, 0.2243], ["Nd", 0.0468, 0.8473, 0.836], ["Nd", 0.9215, 0.6559, 0.3934], ["Al", 0.0544, 0.909, 0.7175], ["O", 0.944, 0.3987, 0.7947], ["Al", 0.4481, 0.0966, 0.3589], ["O", 0.71, 0.4518, 0.4223], ["O", 0.1417, 0.5355, 0.2549], ["O", 0.951, 0.4798, 0.4405], ["Nd", 0.2513, 0.2836, 0.7334], ["Al", 0.4697, 0.3757, 0.5567], ["O", 0.4275, 0.37, 0.681], ["O", 0.095, 0.1037, 0.818], ["O", 0.6848, 0.8242, 0.8254], ["O", 0.238, 0.1549, 0.506], ["O", 0.4336, 0.3355, 0.8913], ["O", 0.2316, 0.3852, 0.3298], ["O", 0.7654, 0.9913, 0.3077], ["Al", 0.534, 0.0262, 0.4587], ["O", 0.9442, 0.9061, 0.3417], ["Nd", 0.5916, 0.3059, 0.6664], ["Nd", 0.8506, 0.8589, 0.2592], ["O", 0.841, 0.0631, 0.6354], ["O", 0.057, 0.8059, 0.4627], ["Al", 0.6933, 0.5254, 0.2746], ["O", 0.3016, 0.6555, 0.5403], ["Al", 0.5138, 0.7948, 0.8022], ["Al", 0.9699, 0.595, 0.6672], ["Nd", 0.8043, 0.8529, 0.5963], ["Al", 0.5902, 0.2136, 0.2595], ["O", 0.5462, 0.6485, 0.486], ["Al", 0.3468, 0.9405, 0.7483], ["Al", 0.9134, 0.7884, 0.496], ["O", 0.5865, 0.3654, 0.2465], ["O", 0.4056, 0.9204, 0.3419], ["Al", 0.7821, 0.6544, 0.7311], ["Nd", 0.1553, 0.3068, 0.506], ["O", 0.5732, 0.7454, 0.5916], ["Al", 0.799, 0.3476, 0.3234], ["O", 0.3297, 0.3647, 0.8131], ["Al", 0.5662, 0.6702, 0.3549], ["O", 0.7806, 0.2587, 0.6983], ["Nd", 0.8473, 0.2622, 0.5862], ["O", 0.2339, 0.0605, 0.8806], ["O", 0.6226, 0.5062, 0.5889], ["O", 0.913, 0.199, 0.5118], ["O", 0.4502, 0.2324, 0.5914], ["O", 0.4629, 0.0324, 0.5174], ["Al", 0.4558, 0.0816, 0.5792], ["Al", 0.7768, 0.3723, 0.4624], ["O", 0.9726, 0.385, 0.3435], ["O", 0.2991, 0.8038, 0.6983], ["Al", 0.0984, 0.3907, 0.2955], ["Nd", 0.243, 0.821, 0.51], ["Al", 0.4542, 0.6367, 0.5429], ["Nd", 0.5689, 0.5512, 0.837], ["O", 0.6129, 0.5605, 0.7536], ["O", 0.8747, 0.566, 0.7321], ["O", 0.8421, 0.8982, 0.5073], ["O", 0.0931, 0.9456, 0.2414], ["O", 0.8266, 0.0398, 0.7409], ["O", 0.0824, 0.384, 0.5814], ["O", 0.422, 0.6543, 0.845], ["O", 0.5832, 0.7986, 0.7353], ["Nd", 0.1475, 0.1445, 0.3414], ["Al", 0.199, 0.5568, 0.5939], ["O", 0.047, 0.2821, 0.7129], ["Al", 0.0772, 0.489, 0.3995], ["O", 0.6036, 0.118, 0.6164], ["O", 0.0978, 0.6717, 0.8222], ["O", 0.3635, 0.4535, 0.5578], ["O", 0.3886, 0.8513, 0.4416], ["O", 0.7078, 0.1923, 0.4459], ["O", 0.831, 0.4733, 0.6288], ["O", 0.4359, 0.1168, 0.4249], ["O", 0.5005, 0.3702, 0.4886], ["O", 0.4715, 0.0555, 0.2318], ["O", 0.7773, 0.2544, 0.2616], ["H", 0.8462, 0.0611, 0.1793], ["H", 0.8627, 0.6151, 0.2058], ["H", 0.1674, 0.5252, 0.2205], ["H", 0.1289, 0.0144, 0.2141], ["H", 0.0679, 0.2536, 0.9076], ["H", 0.4646, 0.2985, 0.9186], ["H", 0.315, 0.0669, 0.8974], ["H", 0.0184, 0.1221, 0.8132]]}, "definitions": "The barrier for holes is the channel's valence edge less the insulator's, and that for electrons is the insulator's conduction edge less the channel's. By our own rule, the glass's valence edge passes over one filled level for every 20 anions, which in oxides usually puts it 0.2 to 0.7 eV under the highest, and with nitrogen can put it further. Its conduction edge passes over up to as many empty levels that are spread over fewer than ten atoms.", "run_times": ["r²SCAN and HSE06 on the channel in our DFT code, 2 runs (3 to 12 atoms): 22 to 28 s each on 16 vCPUs (AMD EPYC, Intel Xeon).", "melt, quench and vibrations of the glass with PET-MAD, 6 runs (115 atoms): 969 to 2,540 s each on 4 vCPUs (AMD EPYC, Intel Xeon).", "r²SCAN relaxation of the glass in our DFT code, 6 runs (115 atoms): 91 to 423 s each on 16 vCPUs (AMD EPYC, Intel Xeon).", "levels of the glass in our DFT code, once with HSE06 and twice with dielectric-dependent PBE0, 6 runs (115 atoms): 174 to 506 s each on 16 vCPUs (AMD EPYC, Intel Xeon).", "melt and quench of the film with PET-MAD, 16 runs (137 atoms): 819 to 2,213 s each on 4 vCPUs (AMD EPYC, Intel Xeon).", "relaxation of the sheet on the film with PET-MAD and D3, 16 runs (173 atoms): 257 to 993 s each on 4 vCPUs (AMD EPYC, Intel Xeon).", "r²SCAN+rVV10 relaxation of the stack in our DFT code, 16 runs (173 atoms): 75 to 126 s each on 16 vCPUs (AMD EPYC, Intel Xeon)."]}